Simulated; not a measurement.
{"formula": "Ni5CuSb2", "space_group": "I4/mmm", "property": "optical response and colour of a metal", "method": {"name": "r²SCAN", "program": "dft", "known_error": "In our tests on 21 metals, its reflectance near 633 nm missed the measured one by 4 percentage points in the median, but by 19 to 28 in copper, TiN and AuAl₂, and in an earlier test by 38 in VN."}, "notes": ["The spectrum is that of independent particles, without local fields or spin–orbit coupling. The free electrons' damping isn't calculated, but taken as 0.1 eV. The transitions between bands are smeared by 0.1 eV, and their lifetimes, which would smooth peaks and dips, are left out.", "A reflectance is a flat surface's at normal incidence, and the colour is that of its mirror reflection in daylight. They and ε are means over polarisations. The film is free-standing and has that mean ε, and the sunlight is AM1.5G. The sphere is far smaller than the wavelength, and a value for a range is a mean over photon energy.", "These are the figures of the magnetic order that is given, and can change much with that order. The plasma energy and colour can be far off if the moments are false.", "The lowest plasmon is taken as the first energy at which ε₁ rises through zero with an ε₂ under 2, or under 5 if that zero is sharp. The strongest peak of energy loss can lie far higher. Over 8 eV ε₁ often grazes zero, so the plasmon can be many eV wide, and another zero could have counted. Its energy hasn't been tested against measurement."], "caution": "The crystal's structure or ground state is in some doubt; see the notes after the results.", "structure": {"cell": {"a": 5.304, "c": 7.307}, "sites": [["Ni", "2a", 0, 0, 0], ["Ni", "8f", 0.25, 0.25, 0.25], ["Cu", "2b", 0, 0, 0.5], ["Sb", "4c", 0, 0.5, 0]], "relaxed_in": "r²SCAN", "starting_structure": "a calculated one from the Alexandria database"}, "values": {"unscreened_plasma_energy_of_free_electrons_eV": 4.65, "least_unscreened_plasma_energy_over_polarisations_eV": 4.56, "polarisation_of_plasmon_and_onset": "none, as they are those of the mean ε", "lowest_plasmon_eV": 16.58, "interband_onset_eV": null, "reflectance_percent": {"450 nm": 44, "550 nm": 53, "633 nm": 60, "650 nm": 61}, "permittivity_at_633_nm": {"ε1": -6.6, "ε2": 16}, "interband_ε2": {"0.5 eV": 38, "0.75 eV": 30, "1 eV": 29, "1.25 eV": 38, "1.5 eV": 29, "2 eV": 15, "3 eV": 9.8, "5 eV": 8.6}, "plasmonic_quality_−ε1/ε2_at_633_nm": 0.4, "colour_CIELAB": {"L*": 78, "a*": 2, "b*": 10, "C*": 10}, "sunlight_absorbed_by_an_opaque_piece_percent": 41, "daylight_through_a_10_nm_film_percent": 32, "width_of_hyperbolic_range_eV": 0.0, "absorption_of_a_small_sphere_in_water_um2_per_um3": {"400 to 700 nm": 20, "700 to 1350 nm": 4.7}, "mean_interband_ε2_from_800_to_2500_nm": 32}, "ground_state": {"method": "r²SCAN", "program": "dft", "energy_above_hull_meV_per_atom": 81, "magnetic_order": "ferromagnetic"}, "notes_on_the_results": {"notes": ["The free electrons' plasma energy is 4.65 eV (4.6 across c and 4.8 along c). The mean ε₁ first rises through zero at 1.01 eV, but with an ε₂ of 31 that is too damped to count as a plasmon. The lowest zero that is sharp, or has little loss, is the plasmon at 16.58 eV.", "Up to 8 eV, the mean ε₂ of the transitions between bands has a local peak of 38 at 1.3 eV. It is already over 1 at 0.3 eV, the lowest energy that is looked at, so no onset is given. A clear window, in which it stays under 1 just above the plasmon, is looked for only where the plasmon lies under 5 eV.", "At 633 nm, depending on the polarisation, it reflects 57% across c and 66% along c, a contrast of 9 points.", "The absorption of a small sphere of it in water has no strong, clear peak between 0.5 and 5 eV, but rises to 46 μm² per μm³ by 5 eV. The sphere's plasmon needs ε₁ near −3.5 and a small ε₂.", "From 2.54 eV to 3.07 eV, ε₁ is negative for one polarisation and positive for another, and that is the widest of several such stretches. But to count as hyperbolic it has to be larger in size than ε₂ in both, and no such range is 0.05 eV wide. Within that stretch it comes nearest at 2.93 eV, where ε is 1.1 + 11i across c and −0.94 + 9.0i along c.", "The remaining notes are on the crystal's structure and ground state.", "DFT often gives a metal weak moments that the real one lacks, so this one's may not be real."]}, "run_times": {"this_property": ["r²SCAN single point with independent-particle optics (8 atoms, 10×10×10 k-mesh, 131 bands, k·p interpolation between the k-points, spin-polarised): 2.5 min on 4 vCPUs (Intel Xeon)."]}}